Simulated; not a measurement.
{"formula": "BaLaAuSe3", "space_group": "P2_1/m", "property": "electric field gradients and quadrupole couplings", "method": {"name": "r²SCAN+rVV10", "program": "dft", "known_error": "These runs use's own PAW data, which differ from the ground state's."}, "notes": ["The gradients are for atoms at rest. Vzz is the tensor's principal value of largest size. A coupling is the size of eQVzz/h, for the isotope's tabulated quadrupole moment Q (Stone, IAEA, INDC(NDS)-0833, 2021). A site's number counts its element's sites in the structure's order.", "Spin–orbit coupling is left out, which can move the gradients at and beside Au. In our tests it moved some heavy elements' by next to nothing, and Bi's in Bi₂Se₃ by over half."], "caution": "Some of these results are doubtful; see the notes after them.", "structure": {"cell": {"a": 8.909, "b": 4.311, "c": 9.506, "beta": 103.89}, "sites": [["Ba", "2e", 0.1907, 0.25, 0.2395], ["La", "2e", 0.6766, 0.25, 0.1694], ["Au", "2e", 0.0975, 0.25, 0.5863], ["Se", "2e", 0.0977, 0.25, 0.8658], ["Se", "2e", 0.5629, 0.25, 0.8409], ["Se", "2e", 0.7598, 0.25, 0.4899]], "relaxed_in": "r²SCAN+rVV10", "starting_structure": "a calculated one from the Open Quantum Materials Database"}, "values": {"sites": {"Ba": {"Vzz_1e21_V_per_m2": 3.24, "asymmetry": 0.37, "isotope": "137Ba", "quadrupole_coupling_size_MHz": 18.5, "highest_NQR_line_MHz": 9.46}, "La": {"Vzz_1e21_V_per_m2": 2.86, "asymmetry": 0.89, "isotope": "139La", "quadrupole_coupling_size_MHz": 14.2, "highest_NQR_line_MHz": 2.79}, "Au": {"Vzz_1e21_V_per_m2": 10.8, "asymmetry": 0.2, "Vzz_axis": "at 65° to its shortest bond (to Se)", "isotope": "197Au", "quadrupole_coupling_size_MHz": 143, "highest_NQR_line_MHz": 72.1}, "Se1": {"Vzz_1e21_V_per_m2": 18.1, "asymmetry": 0.01}, "Se2": {"Vzz_1e21_V_per_m2": -1.93, "asymmetry": 0.36}, "Se3": {"Vzz_1e21_V_per_m2": -23.3, "asymmetry": 0.3}}}, "ground_state": {"method": "r²SCAN+rVV10", "program": "dft", "energy_above_hull_meV_per_atom": 53, "magnetic_order": "none"}, "notes_on_the_results": {"notes": ["By Löwdin's projections in the DFT code, Au's d orbitals hold 9.75 electrons, and dxy + dx²−y² − (dxz + dyz)/2 − dz² is −0.01, with z along the axis of Vzz. These counts move charge from anions to cations, so they compare only between sites with like neighbours, and to about 0.03 electron. A positive imbalance makes Vzz more positive, but uneven p orbitals, which aren't counted, often outweigh it.", "The gradient at Au is less sure than the known error says. Those of linear gold(I) were 11 to 38% too small, and those of square-planar gold(III) up to 1.9 mm/s off, most of all where the measured one is near zero.", "Where the asymmetry is near 1, Vzz's sign and axis say little.", "The remaining notes are on the crystal's structure and ground state.", "The crystal's relaxation moved far from the starting structure.", "Another structure of this formula, one built by analogy with a form of BaGdAuSe₃, in space group Cmcm, lies 44 meV per atom below the crystal.", "At its size, the gap in r²SCAN+rVV10 is typically 20 to 40% too narrow, by our tests, and can be under half the real one."]}, "run_times": {"this_property": ["r²SCAN+rVV10 single point with electric field gradients (12 atoms, 100 k-points): 53 s on 4 vCPUs (Intel Xeon).", "r²SCAN+rVV10 single point (12 atoms, 100 k-points): 24 s on 16 vCPUs (Intel Xeon).", "Together these used 9.9 vCPU-minutes."]}}